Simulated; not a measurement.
{"step": "CH3CH2OH* → CH2CH2OH* + H*", "covered_by": "(EtCp)*, 3 in the cell, or 1.9 a nm²", "abbreviations": {"EtCp": "ethylcyclopentadienyl, C7H9"}, "face": "Rh(111)", "about": "Part of a network of reactions for the thermal atomic layer deposition of Rh on itself. The slab was cut from the crystal at rev-vdW-DF2's lattice (a = 3.811 Å), and is 6.6 Å thick, with its lowest 50% of atoms held. In rev-vdW-DF2's tests of this slab with Cl, CO and an adatom, a finer k-mesh than the energies' moved an energy of adsorption by up to 0.01 eV (0.6%), a wider cell (where the site was the same) by 0.04 eV (2.1%), and more held layers by 0.06 eV (3.0%), where the percentages are of those energies' mean size. The clean slab has no moment in rev-vdW-DF2, but r²SCAN+rVV10 has a magnetic state that is 3 meV an atom lower, which isn't used.", "method": "Plane-wave PAW DFT in our DFT code. rev-vdW-DF2 made the structures and vibrations, from starts that learned potentials proposed, and r²SCAN+rVV10, optB88-vdW and RPBE are single points on those structures. optB88-vdW is close kin to rev-vdW-DF2, so their agreement shows little. RPBE has no dispersion, so it binds large fragments too weakly, to the slab and to each other. A star marks what is adsorbed. Energies are electronic, with no zero-point energy unless they say so. PET-MAD ran with D3 dispersion. The slab is Rh100, with its lowest 50 atoms held, in a cell of 1.57 nm² by 25 Å, with a dipole correction. Its k-mesh is 2×2 shifted for structures and 3×3 for energies, which are extrapolated from a Gaussian smearing of 0.2 eV. Each energy had a search for lower electronic states. rev-vdW-DF2's also tested for a magnet, and the other methods have spin only where it found one. In a bond or a structure the slab's atoms are marked (s) and the layer's (l), and z is from the slab's highest atom under the layer alone. Atoms count as bonded within 1.22 times the sum of their covalent radii plus 0.1 Å, and hollows of different stacking aren't told apart. Wavenumbers are with the slab held still, so by the reduced mass the stretch of a bond to one of its atoms is too low, by up to about half where that atom is much the lighter. The layer is held still too, so the stretch of a heavy atom's bond to one of its light atoms can be several times too low. The layer's copies are spectators, and whatever the equation names is added to them. Every structure has that same count, which stay whole on the slab but are arranged anew, and its energy is taken against the layer alone, as its own search arranged it, which needn't be the lowest way. What is added can squeeze the spectators into the rest of a small cell, which can cost more than on a wide face at this coverage. Only a metal atom that is added, bare or in a complex, may bond to spectators, and not if one of its ligands is their like. Any other bond to one counts as another species, and so as another step. Whether such a layer would form, or last at a process's temperature, isn't tested here. Each reactant and product is at its lowest found, in a cell of its own with the whole layer.", "the_layer_alone_in_rev-vdW-DF2": {"copies_by_their_bonds": {"C to 1 Rh (×5)": 3}}, "search": "The learned potential PET-MAD began 18 scans and 40 guesses with the bonds half made, tried tops in 64 further arrangements of the spectators, and refined the lowest. DFT tried 3 of its lowest paths, and a lower one may exist. Moves between sites, of the spectators too, are taken to be faster than the step.", "known_errors": ["Against 15 barriers of small molecules on Ru, Rh, Ir and NiAl, derived from measurements (three are those of functionals that match molecular beams, one of them RPBE), the mean absolute error was 0.41 eV (46% of the mean size) in rev-vdW-DF2, 0.50 (55%) in r²SCAN+rVV10, 0.35 (39%) in optB88-vdW and 0.16 (18%) in RPBE. On average rev-vdW-DF2 put the 7 from the gas 0.56 eV (77%) too low, the 5 splittings on the surface 0.29 eV (31%) too low and the 3 recombinations 0.28 eV (22%) too high. In rev-vdW-DF2, 29 differences between them of over 0.2 eV (0.87 on average) were 58% off, and 86% had the right sign. So rev-vdW-DF2 missed our pass mark (0.2 eV and 25%, with differences under 50% off and 85% right in sign). RPBE met it. Trends between faces are barely tested. No measured case had a halogen, a precursor or a large ligand, or was on Mo or a silicide.", "That check is of clean faces. Among spectators only two values were checked, water's binding among O on Ru and CO's barrier to burning among O on Rh (with 0.44 of a layer, against the measured 0.5), and the mean absolute error was 0.18 eV (20% of the mean size) in rev-vdW-DF2, 0.33 (37%) in r²SCAN+rVV10, 0.18 (21%) in optB88-vdW and 0.27 (30%) in RPBE. These are too few for a pass.", "A lower arrangement may exist. A fragment that is no step's reactant has seldom had such a start.", "Of 161 random states and tops on covered faces, a search twice as long from another seed found one lower by over 0.1 eV for 29 (18%), by 1.12 eV at most, and only a higher one for 25. It found one for 1 of the 2 that had none.", "In 14 random cases with no spin in the narrower cells, VASP's r²SCAN+rVV10 gave the saddles' heights over their two ends within 0.008 eV of this program's on average (1.0% of their mean size), and 0.04 eV at worst."], "outcome": "The top is a saddle that was converged on DFT's forces, with a negative curvature along its mode. DFT relaxations from its two sides gave the structures before and after it. Those could stop at 0.05 eV/Å, so either may be a shelf and no true minimum.", "top_above_the_reactants_eV": {"covered": {"rev-vdW-DF2": 0.73, "r²SCAN+rVV10": 0.67, "optB88-vdW": 0.85, "RPBE": 0.82, "range": "0.18 eV, 23% of their mean size (0.18 eV without RPBE)"}, "clean": {"rev-vdW-DF2": 0.64, "r²SCAN+rVV10": 0.59, "optB88-vdW": 0.74, "RPBE": 0.91}}, "top_above_the_free_molecule_eV": {"covered": {"rev-vdW-DF2": 0.17, "r²SCAN+rVV10": 0.04, "optB88-vdW": 0.18, "RPBE": 0.92, "range": "0.88 eV, 269% of their mean size (0.14 eV without RPBE)", "signs": "agree"}, "clean": {"rev-vdW-DF2": -0.12, "r²SCAN+rVV10": -0.36, "optB88-vdW": -0.07, "RPBE": 0.96}}, "top_above_the_products_eV": {"covered": {"rev-vdW-DF2": 0.75, "r²SCAN+rVV10": 0.83, "optB88-vdW": 0.78, "RPBE": 0.49, "range": "0.34 eV, 48% of their mean size (0.08 eV without RPBE)"}, "clean": {"rev-vdW-DF2": 0.68, "r²SCAN+rVV10": 0.74, "optB88-vdW": 0.7, "RPBE": 0.63}}, "reaction_energy_eV": {"covered": {"rev-vdW-DF2": -0.02, "r²SCAN+rVV10": -0.16, "optB88-vdW": 0.07, "RPBE": 0.33, "range": "0.49 eV, 338% of their mean size (0.23 eV without RPBE)", "signs": "differ"}, "clean": {"rev-vdW-DF2": -0.04, "r²SCAN+rVV10": -0.15, "optB88-vdW": 0.05, "RPBE": 0.28}}, "rise_of_the_top_from_the_clean_face_eV": {"rev-vdW-DF2": 0.29, "r²SCAN+rVV10": 0.4, "optB88-vdW": 0.25, "RPBE": -0.04, "range": "0.44 eV, 180% of their mean size (0.15 eV without RPBE)", "signs": "differ, but only by RPBE's"}, "rates": {"about": "By transition-state theory, at kT/h over the highest in free energy of the top and the two sides, with no tunnelling, diffusion or count of equivalent paths. Where two fragments meet, a constant is per site, and is to be multiplied by both coverages. The adsorbate's atoms vibrate harmonically on a rigid slab, with imaginary modes and those under 50 cm⁻¹ raised to that, which understates the entropy of what is loosely bound. They leave out the layer's own vibrations and the entropy of its arrangements.", "°C": [200, 300, 400], "forward": {"rev-vdW-DF2_zero_point_change_to_the_top_eV": -0.15, "rev-vdW-DF2_prefactor_over_the_top_at_300_°C_per_s": "3.1e+11", "log10_rate_constant_per_s": {"rev-vdW-DF2": [5.3, 6.4, 7.2], "r²SCAN+rVV10": [5.9, 6.9, 7.6], "optB88-vdW": [4.0, 5.3, 6.3], "RPBE": [4.4, 5.6, 6.5], "range": [1.9, 1.6, 1.3], "range_without_RPBE": [1.9, 1.6, 1.3]}}, "backward": {"rev-vdW-DF2_zero_point_change_to_the_top_eV": -0.02, "rev-vdW-DF2_prefactor_over_the_top_at_300_°C_per_s": "1.8e+13", "log10_rate_constant_per_s": {"rev-vdW-DF2": [5.4, 6.8, 7.8], "r²SCAN+rVV10": [4.5, 6.1, 7.2], "optB88-vdW": [5.1, 6.6, 7.6], "RPBE": [8.2, 9.1, 9.8], "range": [3.7, 3.0, 2.6], "range_without_RPBE": [0.9, 0.7, 0.6]}}, "from_the_gas": {"about": "Of an ideal gas that is trapped at every collision, and then either leaves or takes this step, on 15 sites a nm². It assumes a free way to where the path begins, which may be a ready hole in the layer, so the real chance may be orders of magnitude lower.", "collisions_per_site_and_s_at_10_Pa": [12000.0, 11000.0, 10000.0], "log10_chance_per_collision_if_the_way_in_is_free": {"rev-vdW-DF2": [-5.1, -4.9, -4.7], "r²SCAN+rVV10": [-3.7, -3.8, -3.7], "optB88-vdW": [-5.2, -5.0, -4.8], "RPBE": [-13.1, -11.5, -10.3], "range": [9.4, 7.7, 6.6], "range_without_RPBE": [1.5, 1.2, 1.1]}}}, "in_rev-vdW-DF2": {"apart": {"CH3CH2OH*": "no bond to the slab", "CH2CH2OH*": "C to 1 Rh; O to 1 Rh", "H*": "H to 3 Rh"}, "along_the_path": {"before": {"eV_against_the_top_on_the_structures_mesh": -0.69, "parting_C1–H3_Å": 1.11, "bonded": "no bond to the slab"}, "top": {"eV_against_the_top_on_the_structures_mesh": 0.0, "parting_C1–H3_Å": 1.49, "bonded": "C to 1 Rh; H to 1 Rh; O to 1 Rh"}, "after": {"eV_against_the_top_on_the_structures_mesh": -0.58, "parting_C1–H3_Å": 2.43, "bonded": "C to 1 Rh; H to 3 Rh; O to 1 Rh"}}, "at_the_top": {"bonds_to_the_slab_Å": {"C1–Rh(s)": [2.25], "H3–Rh(s)": [1.65], "O8–Rh(s)": [2.34]}, "own_bonds_Å": {"C1–H2": 1.1, "C1–H4": 1.1, "C1–C5": 1.51, "C5–H6": 1.1, "C5–H7": 1.11, "C5–O8": 1.45, "O8–H9": 0.99}, "bader_charge_e": -0.07, "bader_charges_e": {"C1": -0.13, "H2": 0.04, "H3": 0.03, "H4": 0.02, "C5": 0.47, "H6": 0.02, "H7": 0.01, "O8": -1.04, "H9": 0.54}, "work_function_eV": {"the_layer_alone": 3.77, "with_it": 3.64}, "wavenumbers_cm-1": "915i 85 109 117 159 222 338 376 470 512 713 877 901 1028 1043 1130 1208 1282 1348 1378 1422 1743 2882 2918 2933 2970 3404", "to_the_nearest_spectators_Å": ["O8–H(l) 2.54", "H2–H(l) 2.55", "H3–H(l) 3.07"], "structure_Å": "C1 0.00 0.00 2.16; H2 -1.03 0.39 2.23; H3 0.61 -0.89 1.13; H4 0.01 -0.93 2.77; C5 1.03 0.96 2.73; H6 2.05 0.58 2.55; H7 0.88 1.08 3.82; O8 1.00 2.27 2.13; H9 0.07 2.56 2.02; Rh(s) -0.06 0.01 -0.08; Rh(s) 1.29 2.34 -0.19; H(l) 3.26 3.41 2.30; H(l) -3.34 1.44 2.44; H(l) 1.83 -3.44 2.33"}}, "notes": ["CH3CH2OH* is bound differently on the clean face (O to 1 Rh), so the two faces' values are of unlike states.", "Some of the clean face's values are from a cell of another width.", "In RPBE the reactant lies above the free molecule at this structure, so barriers and rates from that state mean little there."], "doubts": ["The barrier to getting through the layer from the gas has no estimate here, and may be what limits this step."], "run_times": ["a search for a fragment's layers with the learned potential PET-MAD (196 atoms): 5,414 s on 16 vCPUs (AMD EPYC).", "anneals by molecular dynamics, and relaxations with a learned potential, and not DFT (148 atoms): 151 s on one shared H100.", "relaxations with a learned potential, and not DFT (148 atoms): 2 s on one shared H100.", "rev-vdW-DF2 relaxation of a slab in our DFT code, 4 runs (148 atoms): 280 to 813 s each on 16 vCPUs (AMD EPYC).", "rev-vdW-DF2 single point on a slab in our DFT code, with a search for lower electronic states, 4 runs (148 to 157 atoms): 108 to 2,120 s each on 16 vCPUs (AMD EPYC, Intel Xeon).", "a search for a fragment's poses with the learned potential PET-MAD (109 atoms): 846 s on 16 vCPUs (AMD EPYC).", "a search for a step's saddles with the learned potential PET-MAD, 2 runs (109 to 157 atoms): 491 to 2,675 s each on 16 vCPUs (AMD EPYC, Intel Xeon).", "a search for a fragment's poses among spectators with the learned potential PET-MAD (157 atoms): 1,111 s on 16 vCPUs (Intel Xeon).", "rev-vdW-DF2 search for a saddle and its ends in our DFT code, with the learned potential PET-MAD choosing the steps (157 atoms): 1,555 s on 16 vCPUs (AMD EPYC).", "r²SCAN+rVV10 single point on a slab in our DFT code, with a search for lower electronic states, 2 runs (148 to 157 atoms): 562 to 696 s each on 16 vCPUs (AMD EPYC, Intel Xeon).", "optB88-vdW single point on a slab in our DFT code, with a search for lower electronic states, 2 runs (148 to 157 atoms): 185 to 277 s each on 16 vCPUs (AMD EPYC, Intel Xeon).", "RPBE single point on a slab in our DFT code, with a search for lower electronic states, 2 runs (148 to 157 atoms): 91 to 149 s each on 16 vCPUs (AMD EPYC).", "rev-vdW-DF2 force constants of an adsorbate by finite differences in our DFT code, 2 runs (157 atoms): 937 to 2,396 s each on 16 vCPUs (AMD EPYC, Intel Xeon)."]}